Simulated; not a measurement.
{"formula": "ZnGaON", "space_group": "Pca2_1", "property": "point defect", "of": {"defect": "Si on Ga's site"}, "method": {"name": "DD-RSH-CAM supercell at one k-point, with the atoms held where r²SCAN left them after a search in PBEsol, and corrected for its size", "program": "VASP 6.6.1, with our DFT code for the band gap and the permittivities, and pydefect 0.10.1 for the correction", "known_error": "Seventeen donors' levels were 0.19 eV from measured ones on average, but the six deeper than 0.1 eV were 0.4 off and the worst 1.7."}, "notes": ["Charges from +1 to −1 were calculated, in a supercell of 64 atoms whose images lie 10.0 Å apart. There, at one mean-value k-point, away from Γ, VASP relaxed ten defect structures with PBEsol, and then, with r²SCAN, the best at each charge that the defect held. A relaxation stops, often at its first step in the second functional, once it is predicted to gain under 4 meV more in the first or 8 meV in the second, and that gain is counted. One that runs out of steps may have up to 50 meV left. The size correction (after Kumagai and Oba) uses a static permittivity of 9.0 to 10.6 by axis.", "Only the nearest neighbours are listed, so longer bonds may be left out.", "The remaining notes are on the crystal's structure and ground state.", "The gap of an oxide of Zn, Cd, In or tetravalent Sn in r²SCAN is often half the real one."], "caution": "Some of these results are doubtful; see the notes after them.", "values": {"host_band_gap_eV": 3.42, "stable_charges": [1, 0], "further_charges_may_be_stable": true, "transition_levels": [{"charges": "+1/0", "above_valence_band_eV": 3.39, "below_conduction_band_eV": 0.03, "kind": "shallow donor"}]}, "structure": {"cell": {"a": 5.561, "b": 6.41, "c": 5.206}, "sites": [["Zn", "4a", 0.0792, 0.1336, 0], ["Ga", "4a", 0.0876, 0.6168, 0.0008], ["O", "4a", 0.0735, 0.1325, 0.3904], ["N", "4a", 0.0905, 0.6184, 0.3694]], "relaxed_in": "r²SCAN", "starting_structure": "a calculated one from the Open Quantum Materials Database"}, "ground_state": {"method": "r²SCAN", "program": "our DFT code", "energy_above_hull_meV_per_atom": 10, "magnetic_order": "none"}, "notes_on_the_results": {"notes": ["VASP then ran DD-RSH-CAM on two of the defect's structures and on the perfect cell, with the atoms held. Those are the states that were stable in r²SCAN or might become so, and the hybrid hasn't tested any other charge. The valence-band top is the perfect cell's highest level, moved by r²SCAN's step from its k-point to the true top, and the gap of 3.4 eV is DD-RSH-CAM's by our DFT code. DD-RSH-CAM's share of exact exchange falls from 100% at short range to 21% at long range, which is the inverse of the crystal's electronic permittivity, and is half way between at 0.3 Å.", "As the Fermi level rises through the gap, the defect's charge goes from +1 to 0. (+1/0) is shallow: no deeper state of its electron was found, and a hydrogen-like model with a calculated band mass of 0.2 free-electron masses binds it by roughly 0.029 eV. No negative state was found to be stable in the gap.", "Counting from the valence-band top, the study from r²SCAN's energies, in HSE06's gap of 2.7 eV, has (+1/0) shallow, about 0.029 eV from the conduction-band bottom by a hydrogen-like model.", "At a charge of +1, it has 1 O at 1.70 Å and 3 N at 1.76 Å, where Ga had 3 N at 1.92 Å and 1 O at 1.93 Å.", "In DD-RSH-CAM some of the charge is in a band at a charge of 0, so that state is left out.", "At a charge of −1 the extra electrons spread widely from each of the search's usual starting structures that settled in PBEsol, whose conduction band lies too low. So four distorted starting structures were relaxed again at a k-point where that band lies 0.93 eV higher. The lowest structure that kept those electrons localised gave no such state back at the usual k-point, with its atoms held. A DX centre isn't ruled out.", "These further numbers aren't settled. A state at a charge of 0 isn't counted, since some of the charge is in a band. If it is counted, then by DD-RSH-CAM's own states, at +1 and 0, (+1/0) lies 0.67 eV inside the conduction band. The energy of so spread an electron depends on the cell. At its one k-point, the perfect crystal's lowest empty level lies 1.36 eV above the conduction-band bottom, and the electron gains up to 0.41 eV by exchange with itself.", "A shallow level's depth isn't the hybrid's own, since the model takes its mass and permittivity from the study in r²SCAN. In our tests on nine oxides of Zn, Cd or main-group metals, DD-RSH-CAM's gap was always wider than the measured one, by 0.7 eV on average. So this gap may be too wide, and levels may lie nearer one edge or both than is given.", "The remaining notes are on the crystal's structure and ground state.", "The crystal lies 10 meV per atom above another structure of this formula, one from our own calculations in space group P3m1."]}, "run_times": {"this_property": ["Our DFT code, r²SCAN DFPT permittivity and Born charges with their ground state (16 atoms, 96 k-points, further k-points of its own for the field's response): 44 s on 16 vCPUs (AMD EPYC).", "Our DFT code, RPA@r²SCAN dielectric matrix at one q-point with its ground state (16 atoms, 2 k-points, 774 empty bands, 150 eV screening cutoff): 12 s on 16 vCPUs (AMD EPYC).", "Our DFT code, DD-RSH-CAM single point (16 atoms, 54 k-points): 60 s on 16 vCPUs (AMD EPYC).", "Our DFT code, r²SCAN single point (16 atoms, 48 k-points): 11 s on 4 vCPUs (AMD EPYC).", "Our DFT code, HSE06 single point (16 atoms, 54 k-points): 50 s on 16 vCPUs (AMD EPYC).", "Our DFT code, r²SCAN single point with band energies (16 atoms, 108 k-points, bands at 4 k-points): 19 s on 4 vCPUs (AMD EPYC).", "Our DFT code, r²SCAN DFPT Γ-point phonons, permittivity and Born charges with their ground state (16 atoms, 96 k-points, further k-points of its own for the field's response): 70 s on 16 vCPUs (AMD EPYC).", "pydefect, finite-size charge corrections, 11 runs: 2 to 4 s each on 4 vCPUs (AMD EPYC), summing to 30 s.", "Its runs, timed or not, include those on the perfect crystal, and the semilocal search for the defect's structures."]}}